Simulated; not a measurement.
{"formula": "LiRuF6", "space_group": "R-3", "property": "effective masses", "method": {"name": "r²SCAN without spin–orbit coupling or phonons, as the bare bands' conductivity masses, averaged over each edge's carriers at 300 K", "program": "The DFT code and BoltzTraP2 26.3.1", "known_error": "We have no test on magnets or on bands as narrow as its electrons' and holes', whose masses depend strongly on the functional, and whose real carriers often hop as small polarons."}, "notes": ["A carrier's mass is the harmonic mean over directions.", "The distance to the next band is the least at one k-point, among the states within 0.1 eV of the edge.", "The masses are averaged over magnetic domains.", "The moments are held in their order, which a real crystal may have lost at 300 K. Another order, even of nearly the same energy, can halve or double a heavy mass.", "The remaining notes are on the crystal's structure and ground state.", "r²SCAN can choose the wrong magnetic order, or give one to a crystal that really has none."], "caution": "Some of these results are doubtful; see the notes after them.", "structure": {"cell": {"a": 5.026, "c": 13.505}, "sites": [["Li", "3a", 0, 0, 0], ["Ru", "3b", 0, 0, 0.5], ["F", "18f", 0.0141, 0.3831, 0.2467]], "relaxed_in": "r²SCAN", "starting_structure": "a calculated one from the Materials Project"}, "values": {"electron_mass_mₑ": 19, "electron_masses_by_direction_mₑ": {"in the ab plane": 22, "along c": 14}, "electron_density_of_states_mass_mₑ": 15, "effective_density_of_conduction_states_at_300_K_per_cm3": 1.5e+21, "distance_to_the_next_conduction_band_of_its_spin_eV": 0.0, "hole_mass_mₑ": 6.7, "hole_masses_by_direction_mₑ": {"in the ab plane": 7.0, "along c": 6.0}, "hole_density_of_states_mass_mₑ": 7.2, "effective_density_of_valence_states_at_300_K_per_cm3": 4.9e+20, "distance_to_the_next_valence_band_of_its_spin_eV": 0.06}, "ground_state": {"method": "r²SCAN", "program": "dft", "energy_above_hull_meV_per_atom": 0, "magnetic_order": "antiferromagnetic"}, "notes_on_the_results": {"notes": ["The gap of these bands, 2.00 eV, is well under HSE06's, 3.63, so their edges may be other states than the real ones, or have other shapes.", "The magnetic cell is twice as large as the crystal's primitive cell. That folds the bands, so the next band can be the same one, brought from another wavevector.", "The remaining notes are on the crystal's structure and ground state.", "Without a U, the gap in r²SCAN of a compound with moments on an open d shell can be several times too narrow.", "The ground state leaves out spin–orbit coupling, which is strong on Ru, and can change or remove the moments, and with them the order and any gap."]}, "run_times": {"this_property": ["r²SCAN single point with band energies, 4 runs (16 atoms, 216 k-points, spin-polarised): from 19 s (bands at 132 k-points) to 37 s (bands at 320 k-points) on 16 vCPUs (AMD EPYC), summing to 1.9 min.", "BoltzTraP2, band interpolation and Boltzmann transport (16 atoms, 12 bands, 406 irreducible k-points): 5 s on 4 vCPUs (AMD EPYC).", "Together these used 31 vCPU-minutes."]}}